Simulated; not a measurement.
{"formula": "AuSeO4", "space_group": "P-1", "property": "band gap", "method": {"name": "HSE06, without phonons or spin–orbit coupling, but for the values that name the coupling", "program": "dft", "known_error": "In our one test on a compound with trivalent Cu, Ag or Au, the mixed-valent AgO, HSE06's gap was a few tenths of an eV narrower than the measured one, though it often overstates other metals' gaps between d levels."}, "notes": ["HSE06's band edges were sought on its k-mesh, at points where the ground state's bands lie at or near their edges, and where its own levels pointed to a narrower gap. So a place that symmetry doesn't fix is usually taken from those bands, and is only rough.", "The change that spin–orbit coupling makes to the gap is from HSE06 made self-consistent with it.", "Coordinates of k are in the reciprocal axes of the conventional cell."], "structure": {"cell": {"a": 4.874, "b": 5.095, "c": 8.093, "alpha": 91.05, "beta": 99.63, "gamma": 111.78}, "sites": [["Au", "1a", 0, 0, 0], ["Au", "1g", 0, 0.5, 0.5], ["Se", "2i", 0.4284, 0.047, 0.7422], ["O", "2i", 0.2059, 0.7073, 0.7356], ["O", "2i", 0.2014, 0.9048, 0.2142], ["O", "2i", 0.3829, 0.2122, 0.5798], ["O", "2i", 0.3863, 0.2019, 0.9202]], "relaxed_in": "r²SCAN+rVV10", "starting_structure": "a calculated one from the Alexandria database"}, "values": {"band_gap_eV": 1.07, "gap_type": "indirect", "valence_top_at": "zone-boundary point k = (−0.5, 0.5, 0.5)", "conduction_bottom_at": "zone-boundary point k = (0.5, 0, −0.5)", "least_direct_gap_eV": 1.11, "least_direct_gap_at": "near k = (0.45, −0.45, 0.27)", "band_gap_with_spin_orbit_eV": 0.98, "least_direct_gap_with_spin_orbit_eV": 1.02}, "ground_state": {"method": "r²SCAN+rVV10", "program": "dft", "energy_above_hull_meV_per_atom": 110, "band_gap_eV": 0.4, "band_gap_with_spin_orbit_eV": 0.34, "magnetic_order": "none"}, "notes_on_the_results": {"notes": ["The coupling changes the ground state's gap by at most a third, and on average narrows its direct gaps by under a third of the least one, so the bands are taken not to be inverted by it.", "In hindsight, the test on AgO probably shows no error of HSE06's."]}, "run_times": {"this_property": ["HSE06 single point with band energies, 3 runs (12 atoms): from 25 s (75 k-points, bands at 13 k-points) to 40 s (90 k-points, bands at 12 k-points) on 16 vCPUs (AMD EPYC), summing to 93 s.", "HSE06+SOC single point with band energies (12 atoms, 75 k-points, bands at 4 k-points): 2.5 min on 32 vCPUs (AMD EPYC).", "Together these used 1.8 vCPU-hours."]}}